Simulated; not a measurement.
{"material": "amorphous SiO₂/largely crystalline HfO₂ with an oxide layer of 75% Ta and 25% Gd", "family": "dipole layers between amorphous silica and largely crystalline hafnia", "design": {"dopant": "Gd", "codopant": "Ta", "share": 75}, "added_cations_1e14_per_cm2": {"Gd": 1.81, "Ta": 5.44}, "method": "Learned potentials made this structure. NEP89 quenched the two films, and PET-MAD relaxed them, and then, with every mass set to 25 u, melted the middle of the stack at 5000 K, held it at 3200 K for 4.5 ps, cooled it to 1400 K in 9 ps and then to 100 K, and relaxed it. r²SCAN in VASP at 420 eV (PAW, Γ point, dipole correction) then relaxed it for up to 12 steps, towards 0.12 eV/Å. Atoms tagged 0 stayed where the potentials put them, and those tagged 2 moved as one body. A threshold shift is the vacuum step of a blank, which is the same stack with a layer of HfO₂, less this stack's. The learned potential is poor for open 4f shells, so it melted Y in place of Gd, and only the DFT relaxation tells the two apart. There Gd is trivalent, with its 4f electrons held in the core, so their levels are left out of the gap. Our DFT code has no PAW file of Eu, Gd or Yb with 4f in the core, so VASP calculated these cells. The undoped ones are our DFT code's.", "check_against_measurements": "This method missed its check: for six elements, differences between mean shifts were 0.32 V off, where 0.25 was allowed and predicting no change gives 0.44. That supports a large change's direction, and not its size. The other quantities are unchecked. Measured with Gd alone, in other stacks: about −0.35 V from a cap of unknown dose, though +0.11 V without the gate's silicon overlayer (Caraveo-Frescas et al., Applied Physics Letters, 2012).", "limits": "There is no silicon channel, gate metal or fixed charge, and the layer was put at the interface by hand. The potentials have no explicit long-range electrostatics. PET-MAD's energies favour large dipoles more than r²SCAN's do, so it probably exaggerates differences between layers. The slab's free faces can set its gap. The melt's height is fixed by an assumed volume for each oxide, which the added thickness mostly repeats.", "note": "This is one small glass. Its step scatters from glass to glass by 0.6 to 1.2 V, depending on the layer, so only the mean of many is a prediction. A state's shares are of its weight inside VASP's PAW spheres, and another division would give other shares.", "zero_of_the_shifts": "The blank only adds HfO₂ to HfO₂, which should shift nothing, yet its vacuum step lies 0.26 ± 0.05 V from that of the stack with no layer, for an unknown cause. So the zero of these shifts is unsure by about that much, and those from the blank were mostly more negative than the measured ones. This layer's mean shift is negative from the blank and positive from the stack with no layer, so the calculation doesn't show which way it moves a threshold.", "threshold_shift_of_all_cells_V": {"mean": -0.2, "standard_error": 0.069, "cells": 125, "mean_from_the_stack_with_no_layer": 0.067}, "r2SCAN": {"vacuum_step_hafnia_less_silica_eV": -1.018, "slab_gap_eV": 3.664, "highest_filled_state_shares": {"Si": 0.0, "O": 0.93, "Hf": 0.06, "Gd": 0.0, "Ta": 0.01}, "lowest_empty_state_shares": {"Si": 0.0, "O": 0.16, "Hf": 0.15, "Gd": 0.01, "Ta": 0.68}, "threshold_shift_V": -0.378, "largest_force_left_eV_per_angstrom": 0.237, "dopants": {"Gd": {"effective_coordination_number": 4.83, "oxygen_bond_angstrom": 2.253, "share_of_its_oxygens_on_Si": 0.45, "share_of_its_oxygens_on_Hf": 0.55}, "Ta": {"effective_coordination_number": 5.16, "oxygen_bond_angstrom": 1.951, "share_of_its_oxygens_on_Si": 0.1, "share_of_its_oxygens_on_Hf": 0.8}}, "Si_O_Si_bridges": 43, "oxygens_on_one_Si": 10, "O_O_bonds": 0}, "structure_from_the_learned_potentials": {"cell_angstrom": [10.5, 10.5, 30.0], "elements": "Si O O Si O O O O O O O O O O Si O O O O Si O Si O Si O O O Si O O Si O Si Si O O O O O Si O O Si Si Si Si Si O O O O O O Si Si O O O Si Si Si Si O O O O O O Si Si O O O O Hf O O Hf Hf O O Hf O O O O O Hf Hf O O Hf Hf O O Hf O O O O O Hf O O O Hf Hf Hf O O Hf O O O Hf O O O O O O O O Hf O Hf Hf Hf Hf O O O O O O O O Hf Hf Hf Hf O O O Gd O O O O O O O Ta Ta O O O Ta Ta O O O O Ta O Gd O O O Ta", "tags": "10011111001101001000000010101101100110010001010000011001001111001111100122122122222111111222112121112121222112121222112211221121211122121222111111111111111111111111111111", "positions_angstrom": [[5.826, 5.031, 10.029], [6.033, 1.217, 6.533], [3.886, 8.082, 8.849], [3.612, 4.552, 16.358], [1.419, 0.845, 12.101], [9.544, 6.839, 12.263], [10.271, 0.523, 9.953], [6.624, 6.14, 10.97], [4.447, 2.524, 8.26], [1.002, 2.716, 5.496], [2.863, 2.991, 12.735], [6.97, 3.913, 9.824], [8.086, 0.843, 8.219], [1.9, 7.484, 10.214], [3.244, 1.565, 8.789], [6.092, 9.52, 8.065], [1.176, 5.388, 11.864], [9.304, 9.105, 8.268], [6.905, 5.936, 6.262], [1.547, 9.244, 6.1], [5.449, 5.414, 8.512], [9.769, 4.477, 8.729], [0.288, 3.91, 7.628], [2.596, 6.413, 6.223], [6.55, 10.469, 12.621], [10.462, 9.365, 5.821], [7.982, 10.053, 10.483], [6.982, 0.121, 7.235], [7.571, 8.943, 15.099], [4.59, 4.414, 10.836], [2.14, 1.703, 6.111], [8.871, 4.444, 11.767], [2.128, 6.742, 11.668], [4.805, 9.402, 9.036], [7.857, 9.764, 6.167], [9.332, 3.156, 9.567], [1.563, 7.62, 12.955], [8.753, 5.523, 8.039], [1.642, 5.239, 5.625], [2.784, 1.692, 11.792], [5.622, 3.816, 6.36], [9.032, 7.354, 6.204], [8.516, 5.862, 6.474], [7.814, 0.501, 11.804], [4.952, 2.414, 6.709], [0.063, 0.202, 11.538], [9.152, 8.893, 6.632], [4.192, 6.049, 6.203], [2.104, 0.169, 5.559], [2.278, 7.878, 5.518], [9.487, 4.816, 5.614], [2.697, 2.031, 10.212], [0.038, 9.099, 11.622], [5.515, 5.344, 6.876], [2.284, 7.912, 8.6], [5.211, 9.485, 10.591], [2.138, 6.531, 7.778], [2.01, 1.713, 7.747], [8.953, 10.381, 9.217], [0.006, 8.098, 12.875], [10.119, 5.512, 11.436], [8.17, 3.333, 10.674], [3.814, 0.082, 8.627], [1.738, 9.137, 7.703], [10.292, 5.529, 9.851], [8.43, 5.667, 14.351], [3.548, 6.321, 12.303], [4.173, 0.919, 12.011], [5.034, 10.049, 12.113], [0.465, 4.179, 6.038], [3.65, 2.209, 5.761], [4.282, 9.092, 13.107], [7.209, 10.054, 24.438], [1.961, 3.042, 24.455], [7.329, 8.372, 20.418], [1.962, 10.047, 24.443], [4.405, 6.539, 24.504], [10.088, 6.363, 19.054], [5.834, 3.043, 22.963], [9.649, 3.046, 24.501], [7.209, 3.05, 24.431], [0.589, 10.048, 22.971], [9.65, 6.55, 24.495], [3.774, 8.358, 18.748], [0.823, 4.698, 18.906], [8.596, 9.321, 17.405], [4.54, 3.376, 17.139], [4.17, 4.447, 12.791], [7.351, 4.79, 20.387], [1.961, 6.55, 24.453], [4.405, 3.037, 24.499], [0.591, 3.049, 22.98], [2.131, 4.845, 20.462], [0.464, 8.163, 18.899], [9.974, 4.797, 22.686], [2.28, 8.473, 20.233], [1.998, 8.295, 22.491], [9.439, 6.401, 17.094], [8.676, 2.959, 20.718], [6.049, 6.528, 20.84], [7.246, 8.297, 22.486], [6.562, 8.691, 16.783], [9.972, 8.299, 22.68], [6.421, 7.907, 18.69], [2.001, 4.8, 22.498], [8.504, 8.298, 24.068], [3.253, 1.29, 24.076], [10.394, 10.115, 18.791], [6.693, 2.002, 18.587], [7.247, 4.805, 22.482], [2.455, 1.045, 20.338], [4.404, 10.04, 24.502], [5.87, 4.76, 18.969], [9.65, 10.048, 24.494], [8.5, 1.298, 24.065], [7.244, 1.298, 22.48], [6.582, 6.59, 16.454], [3.328, 6.456, 20.282], [9.973, 1.301, 22.681], [4.718, 1.291, 22.68], [0.796, 10.166, 20.776], [3.384, 9.951, 20.96], [4.723, 4.794, 22.688], [3.253, 8.289, 24.077], [3.742, 5.8, 17.4], [4.816, 6.604, 18.924], [8.501, 4.797, 24.068], [8.159, 2.125, 17.05], [5.835, 10.043, 22.969], [0.824, 3.14, 20.89], [6.198, 4.326, 13.05], [6.065, 6.995, 13.61], [1.997, 1.302, 22.492], [4.721, 8.291, 22.686], [9.044, 1.364, 18.857], [7.211, 6.549, 24.447], [5.774, 10.397, 17.439], [0.592, 6.548, 22.976], [5.84, 6.544, 22.974], [3.256, 4.791, 24.082], [7.526, 1.175, 20.364], [0.175, 0.013, 16.706], [8.546, 6.667, 20.285], [7.601, 2.052, 11.407], [4.094, 7.502, 14.407], [7.443, 3.814, 16.385], [2.202, 3.83, 16.195], [3.436, 3.311, 20.05], [10.142, 8.728, 14.288], [2.107, 10.081, 18.723], [1.015, 1.727, 18.863], [4.051, 5.1, 14.835], [3.901, 10.027, 17.585], [5.0, 2.918, 18.921], [4.537, 8.563, 16.265], [8.689, 9.819, 20.117], [4.054, 1.189, 18.884], [8.06, 5.565, 16.171], [10.084, 3.09, 19.334], [3.031, 0.448, 16.271], [8.779, 4.57, 18.915], [6.248, 10.106, 20.836], [0.812, 6.467, 20.836], [7.183, 5.856, 12.827], [9.294, 0.588, 12.51], [1.459, 1.918, 16.702], [9.947, 2.949, 17.207], [6.072, 2.968, 20.795], [8.457, 1.012, 15.443], [9.181, 9.788, 15.634]]}, "structure_after_r2SCAN": {"cell_angstrom": [10.5, 10.5, 30.0], "elements": "Si O O Si O O O O O O O O O O Si O O O O Si O Si O Si O O O Si O O Si O Si Si O O O O O Si O O Si Si Si Si Si O O O O O O Si Si O O O Si Si Si Si O O O O O O Si Si O O O O Hf O O Hf Hf O O Hf O O O O O Hf Hf O O Hf Hf O O Hf O O O O O Hf O O O Hf Hf Hf O O Hf O O O Hf O O O O O O O O Hf O Hf Hf Hf Hf O O O O O O O O Hf Hf Hf Hf O O O Gd O O O O O O O Ta Ta O O O Ta Ta O O O O Ta O Gd O O O Ta", "tags": "10011111001101001000000010101101100110010001010000011001001111001111100122122122222111111222112121112121222112121222112211221121211122121222111111111111111111111111111111", "positions_angstrom": [[5.806, 4.991, 10.017], [6.033, 1.217, 6.533], [3.886, 8.082, 8.849], [3.226, 4.709, 16.102], [1.382, 0.822, 12.13], [9.531, 6.822, 12.25], [10.244, 0.537, 9.964], [6.562, 6.095, 10.984], [4.447, 2.524, 8.26], [1.002, 2.716, 5.496], [2.8, 2.968, 12.711], [6.956, 3.874, 9.822], [8.086, 0.843, 8.219], [1.841, 7.505, 10.179], [3.244, 1.565, 8.789], [6.092, 9.52, 8.065], [1.141, 5.358, 11.834], [9.304, 9.105, 8.268], [6.905, 5.936, 6.262], [1.547, 9.244, 6.1], [5.449, 5.414, 8.512], [9.769, 4.477, 8.729], [0.288, 3.91, 7.628], [2.596, 6.413, 6.223], [6.514, 10.473, 12.606], [10.462, 9.365, 5.821], [7.976, 10.017, 10.481], [6.982, 0.121, 7.235], [7.358, 8.956, 14.795], [4.538, 4.33, 10.743], [2.14, 1.703, 6.111], [8.85, 4.408, 11.774], [2.077, 6.714, 11.596], [4.805, 9.402, 9.036], [7.857, 9.764, 6.167], [9.331, 3.155, 9.56], [1.539, 7.577, 12.933], [8.753, 5.523, 8.039], [1.642, 5.239, 5.625], [2.748, 1.659, 11.787], [5.622, 3.816, 6.36], [9.032, 7.354, 6.204], [8.516, 5.862, 6.474], [7.795, 0.467, 11.801], [4.952, 2.414, 6.709], [0.05, 0.161, 11.53], [9.152, 8.893, 6.632], [4.192, 6.049, 6.203], [2.104, 0.169, 5.559], [2.278, 7.878, 5.518], [9.487, 4.816, 5.614], [2.654, 1.984, 10.208], [0.067, 9.056, 11.55], [5.515, 5.344, 6.876], [2.284, 7.912, 8.6], [5.229, 9.492, 10.576], [2.138, 6.531, 7.778], [2.01, 1.713, 7.747], [8.941, 10.374, 9.219], [-0.019, 8.075, 12.823], [10.07, 5.487, 11.439], [8.167, 3.317, 10.668], [3.814, 0.082, 8.627], [1.738, 9.137, 7.703], [10.263, 5.529, 9.855], [8.261, 5.613, 14.386], [3.522, 6.302, 12.126], [4.135, 0.895, 12.0], [5.013, 10.035, 12.094], [0.465, 4.179, 6.038], [3.65, 2.209, 5.761], [4.242, 9.051, 13.04], [6.81, 10.262, 24.068], [1.563, 3.251, 24.085], [6.968, 8.586, 20.085], [1.563, 10.256, 24.073], [4.006, 6.748, 24.134], [9.75, 6.628, 18.75], [5.435, 3.251, 22.594], [9.25, 3.255, 24.131], [6.81, 3.258, 24.061], [0.19, 10.256, 22.601], [9.252, 6.758, 24.125], [3.407, 8.59, 18.478], [0.398, 4.923, 18.568], [8.292, 9.487, 17.114], [4.041, 3.511, 16.919], [4.099, 4.425, 12.668], [6.953, 5.04, 20.016], [1.562, 6.758, 24.084], [4.006, 3.246, 24.129], [0.192, 3.257, 22.61], [1.727, 5.02, 20.116], [0.13, 8.399, 18.621], [9.575, 5.006, 22.316], [1.911, 8.701, 19.914], [1.599, 8.504, 22.122], [9.328, 6.642, 16.798], [8.254, 3.266, 20.263], [5.664, 6.743, 20.477], [6.847, 8.505, 22.116], [6.315, 8.81, 16.471], [9.573, 8.507, 22.31], [6.025, 8.17, 18.391], [1.602, 5.008, 22.128], [8.105, 8.506, 23.698], [2.854, 1.498, 23.707], [10.052, 10.333, 18.468], [6.315, 2.158, 18.32], [6.848, 5.014, 22.112], [2.075, 1.256, 20.001], [4.005, 10.248, 24.132], [5.439, 4.958, 18.654], [9.252, 10.256, 24.124], [8.102, 1.506, 23.696], [6.846, 1.507, 22.11], [6.494, 6.673, 16.386], [2.942, 6.592, 19.871], [9.574, 1.509, 22.312], [4.319, 1.499, 22.31], [0.416, 10.404, 20.426], [2.986, 10.175, 20.662], [4.324, 5.002, 22.319], [2.854, 8.498, 23.707], [3.434, 6.055, 17.002], [4.447, 6.833, 18.571], [8.102, 5.006, 23.699], [7.704, 2.161, 16.717], [5.436, 10.252, 22.599], [0.397, 3.344, 20.52], [6.096, 4.234, 13.007], [5.83, 6.879, 13.626], [1.598, 1.511, 22.122], [4.322, 8.5, 22.316], [8.682, 1.539, 18.529], [6.812, 6.757, 24.078], [5.559, 10.603, 17.005], [0.193, 6.757, 22.607], [5.441, 6.752, 22.604], [2.858, 4.999, 23.712], [7.183, 1.35, 20.037], [-0.15, 0.202, 16.414], [8.158, 6.863, 19.932], [7.645, 2.011, 11.385], [3.765, 7.453, 14.312], [6.945, 3.814, 16.122], [1.745, 4.143, 15.949], [3.001, 3.433, 19.76], [10.035, 8.774, 14.172], [1.761, 10.308, 18.418], [0.645, 1.966, 18.48], [3.816, 5.094, 14.608], [3.665, 10.227, 17.312], [4.629, 3.089, 18.683], [4.308, 8.652, 16.087], [8.318, 10.02, 19.79], [3.764, 1.316, 18.62], [7.895, 5.511, 16.242], [9.684, 3.32, 18.905], [2.755, 0.598, 15.994], [8.284, 4.856, 18.382], [5.889, 10.322, 20.474], [0.45, 6.657, 20.5], [7.043, 5.807, 12.881], [9.274, 0.488, 12.529], [1.12, 2.111, 16.298], [9.473, 3.143, 16.832], [5.67, 3.203, 20.474], [8.087, 1.092, 15.106], [8.908, 9.904, 15.328]]}, "run_times": ["melt and quench of 2 cells with the learned potential PET-MAD, 64 runs (170 atoms): 2,797 to 6,468 s each on 4 vCPUs (AMD EPYC, Intel Xeon).", "r²SCAN relaxation in VASP, 127 runs (170 atoms): 1,144 to 11,300 s each on 16 vCPUs (AMD EPYC, Intel Xeon).", "HSE06 single point in VASP, 4 runs (170 atoms): 1,618 to 2,633 s each on 16 vCPUs (AMD EPYC)."]}